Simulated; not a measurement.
{"property": "adsorption energy beyond DFT", "adsorbate": "H2O", "adsorbate_name": "water", "adsorbate_formula": "H2O", "surface": "bare monoclinic ZrO₂(-111)", "series": ["Adsorption of the hydrides of C, N, O and F on bare monoclinic ZrO₂(-111), changing the element", "Adsorption of the hydrides of group 16 on bare monoclinic ZrO₂(-111), changing the element", "Adsorption of water and the alcohols, ROH, on bare monoclinic ZrO₂(-111), changing the group R", "Adsorption of OHx on bare monoclinic ZrO₂(-111), changing the number of H", "Adsorption of oxidants on bare monoclinic ZrO₂(-111), changing the oxidant", "Adsorption of H2O on bare oxides, changing the oxide", "Adsorption of H2O on monoclinic ZrO₂(-111), changing how the surface is ended"], "definition": "The energy of the slab with one adsorbate, less those of the relaxed clean slab and the free adsorbate, so that a negative one means binding. It has no zero-point, thermal or spin–orbit term.", "slab": "The slab was cut from the bulk crystal, with 3 trilayers, of which the lowest is held. Its back is bare and relaxed. Its cell has 72 O and 36 Zr, and one adsorbate on one side, which is 0.75 per nm².", "structures": "A value beyond DFT is from single points on r²SCAN+rVV10's lattice and structures, and not at its own minimum. The structure with the adsorbate is the lowest found in which it stays whole, from poses that learned potentials proposed. Its O is bonded to 1 Zr of the surface. It donates 1 hydrogen bond.", "methods": {"RPA": "Exact exchange and the RPA's correlation on PBEsol's orbitals, with PAW, cutoffs of 570 eV for the orbitals and 200 eV for the response, and the DFT code's own corrections for that cutoff and for the mesh. It takes the whole slab, without spin, in a cell 22 Å high, with the Γ point, and the free adsorbate in a box. rSE adds renormalised single excitations.", "the functionals": "Plane-wave PAW DFT, with a dipole correction and Gaussian smearing of 0.01 eV, extrapolated to none. r²SCAN+rVV10 relaxed the slabs at a cutoff of 570 eV with the Γ point. rev-vdW-DF2, RPBE-D3, HSE06-D3 and ωB97M-V are self-consistent single points on those structures, at 510 eV (570 for ωB97M-V). D3 is the dftd3 library's, with zero damping for RPBE and Becke–Johnson damping for HSE06. The free adsorbate is in a box, at Γ. The DFT code's cutoffs are the middle of a smooth edge, and its single points have its search for lower electronic states. The slab's runs have no spin, and that with the adsorbate was tested for a magnetic state."}, "known_errors": {"beyond DFT": "This sort of face and adsorbate is unchecked against measurements. Against 13 measured energies of small molecules on bare TiO₂, RPA+rSE erred by 0.23 eV (29%) on average, nearly all by binding too strongly, which missed our marks; RPA erred by 0.06 eV (8%) on average, which met our marks; r²SCAN+rVV10 erred by 0.14 eV (18%) in the same cases. rSE can overshoot in bonds to a metal with an empty d shell. In 76 adsorptions on covalent faces, mostly weak ones (with a median of 0.4 eV), correcting a cluster to CCSD(T) moved RPA+rSE by 0.03 eV (6%) on average, and the RPA alone lay 0.09 eV (17%) from the result. In tests of convergence alone, a finer mesh or a higher response cutoff moved the RPA by 0.01 eV (1%) on average.", "the functionals": "Against 25 measured energies of small molecules on bare MgO, TiO₂ and ZnO, r²SCAN+rVV10 passed our check. It missed them by 0.12 eV on average (20% of their mean), always binding too strongly, and changes between like cases by 0.08 eV (23%). The other methods' errors in the energies were 9% in rev-vdW-DF2, 17% in RPBE-D3, 24% in HSE06-D3 and 19% in ωB97M-V. In 76 adsorptions of molecules on silicon and, less often, its oxide and nitride, mostly weak ones, the mean differences from our values corrected to CCSD(T) were 8% (0.05 eV) for r²SCAN+rVV10, 10% for rev-vdW-DF2, 12% for ωB97M-V, 15% for RPBE-D3 and 17% for HSE06-D3. In 70 random cases, two searches that were at least as thorough as this one differed by over 0.05 eV in five (by up to 1.2 eV, or about 50%), and in a sixth only one of them found a minimum with the molecule whole. So a lower structure is missed in a few per cent or more. In 25 cases, 1.3 to 2 times the area moved the energy by 0.02 eV on average (1%), and 0.19 at most. In 27 cases on nine crystalline faces, a slab half as thick again moved it by 0.01 eV on average (1%) and 0.08 at most, but on rutile TiO₂(110) the thickness moved it by up to 0.3 eV (12%)."}, "notes": ["In r²SCAN+rVV10 the search also met a lower product of a reaction, so the whole adsorbate is at best metastable."], "adsorption_energy_eV": {"RPA+rSE": -1.28, "RPA": -1.14, "r²SCAN+rVV10": -1.34, "rev-vdW-DF2": -1.18, "RPBE-D3": -1.02, "HSE06-D3": -1.27, "ωB97M-V": -1.31}, "agreement": "All the methods agree on the sign.", "parts_of_RPA+rSE_eV": {"without_correlation": -0.63, "RPA_correlation": -0.51, "single_excitations": -0.14}, "structure": {"about": "In Å, from the slab's nearest atom, with z along the outward normal.", "cell_ang": [[11.97, 0.0, 0.0], [-4.981, 11.115, 0.0], [0.0, 0.0, 26.0]], "adsorbate": ["O 1.27 2.08 0.71", "H 2.09 1.87 1.18", "H 0.75 1.20 0.55"], "nearest_atoms_of_the_slab": ["O 0.00 0.00 0.00", "Zr 1.62 2.94 -1.35", "O 3.62 2.53 -0.59", "O -0.40 2.38 -1.29", "O 2.06 0.94 -1.96", "Zr -1.62 0.74 -0.96", "Zr 1.05 -0.99 -1.47", "O 2.91 -1.05 -0.45", "O 0.49 4.72 -1.04", "Zr 4.13 0.49 -1.19", "O -0.70 -0.18 -2.49"]}, "run_times": ["the RPA on PBEsol's orbitals, in the DFT code, 2 runs (108 to 111 atoms): 62 s each on one H100.", "the RPA on PBEsol's orbitals, for the free adsorbate, in the DFT code (3 atoms): 14 s on one H200."]}